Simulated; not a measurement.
{"formula": "NaMnSeS", "space_group": "Pmmn", "property": "magnetocrystalline anisotropy and orbital moments", "method": {"name": "r²SCAN with spin–orbit coupling, in the projected form, by second variation", "program": "dft", "known_error": "Our tests hardly cover such a crystal, and so don't give its error. r²SCAN has no unique form for spins that can tilt. On 60 random magnets with small cells, in the DFT code but with older PAW data and coarser k-meshes, the spin–orbit part in its multicollinear form, which we trust less, differed from the projected form's by a median of 21%, and had the other sign for 6. In the projected form, second variation came within 10% of self-consistent runs for 56 of the 58 of those that had both."}, "notes": ["These values belong to the calculated collinear order, which may well not be the real one, and another order would have others.", "None of the insulators with first-row d³ or high-spin d⁵ ions that we set against measurement had a measured anisotropy over 0.3 meV per magnetic atom. Where the calculated one was larger, PBE and r²SCAN have differed by as much as a factor of two or three.", "The anisotropy is for 0 K, and includes the dipolar energy. We haven't tested the orbital moments against measurements.", "The remaining notes are on the crystal's structure and ground state.", "r²SCAN can choose the wrong magnetic order, or give one to a crystal that really has none."], "caution": "Some of these results are doubtful; see the notes after them.", "values": {"anisotropy_constant_MJ_per_m3": 0.92, "anisotropy_energy_meV_per_magnetic_atom": 0.46, "easy_axis": "[0.08 1 0]", "hard_axis": "[1 −0.03 0]", "direction_is_clear_of_the_known_error": null, "orbital_moments_μB": {"spins along [0.08 1 0]": {"Mn": 0.009}, "spins along c": {"Mn": 0.012}}}, "structure": {"origin_choice": 2, "cell": {"a": 3.539, "b": 5.753, "c": 7.96}, "sites": [["Na", "2a", 0.25, 0.25, 0.1374], ["Mn", "2a", 0.25, 0.25, 0.6113], ["Se", "2b", 0.25, 0.75, 0.1706], ["S", "2b", 0.25, 0.75, 0.5848]], "relaxed_in": "r²SCAN", "starting_structure": "a calculated one, made by putting other elements into a structure from the Materials Project or the Crystallography Open Database and relaxing it with the learned potential PET-OMat"}, "ground_state": {"method": "r²SCAN", "program": "dft", "energy_above_hull_meV_per_atom": 1, "magnetic_order": "antiferromagnetic"}, "notes_on_the_results": {"notes": ["In the calculated order, spins are opposed in all of the Mn–Mn pairs at 3.54 Å and in half at 3.81 Å. The real crystal's pattern can be another.", "These values may be far off, even in sign, since it is an insulator whose Mn has 4 of one spin's d orbitals, and none of the other's, over 80% full.", "Spin–orbit coupling is added to the collinear state by second variation. In r²SCAN the spin moments within atomic spheres are Mn ±3.67 μB. Without spin–orbit coupling, and on a rough k-mesh, the gap is about 0.4 eV.", "The easiest direction comes out as [0.08 1 0]. Spins along c cost 0.46 meV per magnetic atom more, and along [1 −0.03 0], the hardest, 0.51. The barrier between the first two is K = 0.92 MJ/m³. The order has less symmetry than the crystal, and these directions are for one of its domains.", "In meV per magnetic atom, the energy along c less that along [0.08 1 0] is made of +0.46 from spin–orbit coupling in second variation and +0.00 from the dipolar fields between the atoms (without a sample's shape). Half the change in each element's spin–orbit energy is Na +0.00, Mn +0.38, Se +0.10, S −0.02. That splits what two elements cause together equally between them, and would add up to the first part if second order were exact.", "Orbital moments are means over a site's atoms, projected on orthogonalised (Löwdin) atomic orbitals, in second variation, and positive where parallel to the atom's spin.", "The dipolar part is summed over the spin density of the run without spin–orbit coupling. It leaves out each atom's field on itself, taking an atom to be all the points that lie nearest to it. With touching spheres as the atoms, it would be +0.01 meV per magnetic atom, in place of +0.00.", "In its projected form, r²SCAN sees the spin density only along the direction that is being tested, so a tilt of the spins away from that direction has no exchange field.", "The finest k-mesh has 384 points, with a smearing of 0.05 eV. The directions are compared by their free energies at that smearing. The PAW data and the cutoff, of 528 eV, are the defaults of the DFT code.", "The remaining notes are on the crystal's structure and ground state.", "In its magnetic order, a distortion strains the crystal by up to 0.3%, which is averaged out in the structure that is given.", "Without a U, the gap in r²SCAN of a compound with moments on an open d shell can be several times too narrow."]}, "run_times": {"this_property": ["r²SCAN single point (16 atoms, 48 k-points, spin-polarised): 28 s on 4 vCPUs (Intel Xeon).", "NumPy and SciPy, dipolar sum over the spin density: 9 s on 4 vCPUs (Intel Xeon).", "r²SCAN single point with force-theorem magnetic anisotropy, continued from the converged state (16 atoms, 48 k-points, 384-point k-mesh for the non-self-consistent bands, spin-polarised): 4.2 min on 4 vCPUs (Intel Xeon).", "Together these used 19 vCPU-minutes."]}}